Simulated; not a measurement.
{"formula": "ErNiGe2", "space_group": "Immm", "property": "electric field gradients and quadrupole couplings", "method": {"name": "r²SCAN", "program": "our DFT code", "known_error": "In our tests on 74 crystals, 83 quadrupole couplings of various elements lay typically 10% from the measured ones, and within 25% four times in five, though small ones can be far off."}, "notes": ["The gradients are for atoms at rest. Vzz is the tensor's principal value of largest size. A coupling is the size of eQVzz/h, for the isotope's tabulated quadrupole moment Q (Stone, IAEA, INDC(NDS)-0833, 2021). A site's number counts its element's sites in the structure's order.", "The gradient at Ni is less sure than the known error says. In our repeats of gradients over 0.3 × 10²¹ V/m² that passed our other checks, our DFT code's and VASP's sizes differed by over a quarter at 17 of 48 sites of Ni and 12 of 44 of Ir, against 4% of all others.", "In our tests on five metals of lanthanides with 4f in the core, each relaxed in both codes, our DFT code's and VASP's gradients at atoms other than the lanthanide and Pt differed by up to a quarter, and small ones and their asymmetries by more.", "Any hyperfine field from the 4f moments of Er is left out.", "The remaining notes are on the crystal's structure and ground state.", "Er is calculated as trivalent, with its 4f electrons held in the core, so their moment and levels are left out. Its PAW file is pslibrary's, regenerated with an added f projector that was set by agreement with VASP."], "caution": "Some of these results are doubtful; see the notes after them.", "values": {"sites": {"Er1": {"Vzz_1e21_V_per_m2": null}, "Er2": {"Vzz_1e21_V_per_m2": null}, "Ni": {"Vzz_1e21_V_per_m2": 2.3, "asymmetry": 0.86, "isotope": "61Ni", "quadrupole_coupling_size_MHz": 9.01, "highest_NQR_line_MHz": 5.02}, "Ge1": {"Vzz_1e21_V_per_m2": -12.3, "asymmetry": 0.03, "Vzz_axis": "along b", "isotope": "73Ge", "quadrupole_coupling_size_MHz": 58.5, "highest_NQR_line_MHz": 9.75}, "Ge2": {"Vzz_1e21_V_per_m2": 4.46, "asymmetry": 0.64, "Vzz_axis": "along c (towards a neighbouring Ge)", "isotope": "73Ge", "quadrupole_coupling_size_MHz": 21.2, "highest_NQR_line_MHz": 3.4}, "Ge3": {"Vzz_1e21_V_per_m2": 12.6, "asymmetry": 0.1, "Vzz_axis": "at 90° to its shortest bond (to Ni)", "isotope": "73Ge", "quadrupole_coupling_size_MHz": 59.8, "highest_NQR_line_MHz": 9.96}}}, "structure": {"cell": {"a": 4.114, "b": 8.416, "c": 15.811}, "sites": [["Er", "4g", 0, 0.2408, 0], ["Er", "4i", 0, 0, 0.2038], ["Ni", "8l", 0, 0.2498, 0.3521], ["Ge", "4i", 0, 0, 0.421], ["Ge", "4j", 0.5, 0, 0.0769], ["Ge", "8l", 0, 0.3421, 0.1968]], "relaxed_in": "r²SCAN", "starting_structure": "a measured one from the Crystallography Open Database"}, "ground_state": {"method": "r²SCAN", "program": "our DFT code", "energy_above_hull_meV_per_atom": 0, "magnetic_order_without_4f_moments": "none"}, "notes_on_the_results": {"notes": ["In 10²¹ V/m², Vzz comes out as +6.18 (asymmetry 0.75) at Er1 and −4.18 (asymmetry 0.27) at Er2. That isn't given as a value, since the 4f electrons are frozen as a round shell, which leaves out their own gradient.", "By Löwdin's projections, Ge1's p orbital along the axis of Vzz holds 1.11 electrons, and the two across it 0.88 each on average; Ge2's p orbital along the axis of Vzz holds 0.94 electrons, and the two across it 1.13 each on average; Ge3's p orbital along the axis of Vzz holds 0.84 electrons, and the two across it 1.04 each on average. These counts move charge from anions to cations, so they compare only between sites with like neighbours, and to about 0.03 electron. In our tests such counts followed large changes of a gradient, but not always those of about 10%.", "At Ni, a coarser mesh of k-points may change the gradient by up to a quarter, or by 0.04 × 10²¹ V/m² where it is small.", "Where the asymmetry is near 1, Vzz's sign and axis say little."]}, "run_times": {"this_property": ["Our DFT code, r²SCAN single point with electric field gradients, 2 runs (16 atoms): 27 s (384 k-points) and 41 s (768 k-points) on 16 vCPUs (AMD EPYC).", "Our DFT code, r²SCAN single point (16 atoms, 384 k-points): 34 s on 16 vCPUs (AMD EPYC).", "Together these used 27 vCPU-minutes."]}}